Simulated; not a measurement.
{"fragment": "SiH3CH3", "formula": "SiCH6", "covered_by": "O*, 23 in the cell, or 17.0 a nm²", "face": "Mo₃Si(110)", "about": "Part of a network of reactions for the thermal atomic layer deposition of Mo3Si on itself. The slab was cut from the crystal at rev-vdW-DF2's lattice (a = 4.891 Å), and is 6.7 Å thick, with its lowest 44% of atoms held and Si outermost. In rev-vdW-DF2 it had the lowest surface energy of 15 endings of 5 low-index faces that aren't polar, each in its smallest cell, at chemical potentials midway between those of the film's equilibria with its two neighbouring solids. In rev-vdW-DF2's tests of this slab with Cl, CO and an adatom, a finer k-mesh than the energies' moved an energy of adsorption by up to 0.008 eV (0.5%), a wider cell (where the site was the same) by 0.005 eV (0.3%), and more held layers by 0.05 eV (3.1%), where the percentages are of those energies' mean size.", "method": "Plane-wave PAW DFT in our DFT code. rev-vdW-DF2 made the structures and vibrations, from starts that learned potentials proposed, and r²SCAN+rVV10, optB88-vdW and RPBE are single points on those structures. optB88-vdW is close kin to rev-vdW-DF2, so their agreement shows little. RPBE has no dispersion, so it binds large fragments too weakly, to the slab and to each other. A star marks what is adsorbed. Energies are electronic, with no zero-point energy unless they say so. PET-MAD ran with D3 dispersion. The slab is Mo48Si24, with its lowest 32 atoms held, in a cell of 1.35 nm² by 25 Å, with a dipole correction. Its k-mesh is 2×2 shifted for structures and 3×3 shifted for energies, which are extrapolated from a Gaussian smearing of 0.2 eV. Each energy had a search for lower electronic states. rev-vdW-DF2's also tested for a magnet, and the other methods have spin only where it found one. In a bond or a structure the slab's atoms are marked (s) and the layer's (l), and z is from the slab's highest atom under the layer alone. Atoms count as bonded within 1.22 times the sum of their covalent radii plus 0.1 Å, and hollows of different stacking aren't told apart. Wavenumbers are with the slab held still, so by the reduced mass the stretch of a bond to one of its atoms is too low, by up to about half where that atom is much the lighter. The layer is held still too, so the stretch of a heavy atom's bond to one of its light atoms can be several times too low. The layer's copies are spectators, and whatever the equation names is added to them. Every structure has that same count, which stay whole on the slab but are arranged anew, and its energy is taken against the layer alone, as its own search arranged it, which needn't be the lowest way. What is added can squeeze the spectators into the rest of a small cell, which can cost more than on a wide face at this coverage. Only a metal atom that is added, bare or in a complex, may bond to spectators, and not if one of its ligands is their like. Any other bond to one counts as another species, and so as another step. Whether such a layer would form, or last at a process's temperature, isn't tested here.", "the_layer_alone_in_rev-vdW-DF2": {"copies_by_their_bonds": {"O to 2 Mo and 1 Si": 15, "O to 1 Mo and 1 Si": 3, "O to 2 Si": 2, "O to 1 Mo and 2 Si": 1, "O to 4 Mo and 1 Si": 1, "O to 3 Mo and 1 Si": 1}, "copies_under_a_slab_atom": 3, "it_rebuilds_the_face": "It moves atoms of the slab by up to about 1.2 Å."}, "known_errors": ["Against 9 binding energies of H, O and small molecules on Ru, Rh and Ir, derived from measurements, the mean absolute error was 0.33 eV (29% of the mean size) in rev-vdW-DF2, 0.49 (43%) in r²SCAN+rVV10, 0.33 (29%) in optB88-vdW and 0.29 (25%) in RPBE. In rev-vdW-DF2, all of them were too strong. RPBE's error is mostly that of NH₃ and two alkanes, which it binds too weakly or not at all. In rev-vdW-DF2, 7 differences between them of over 0.2 eV (0.61 on average) were 25% off, and 100% had the right sign. So rev-vdW-DF2 missed our pass mark (0.2 eV and 25%, with differences under 50% off and 85% right in sign). Trends between faces are barely tested. No measured case had a halogen, a precursor or a large ligand, or was on Mo or a compound.", "That check is of clean faces. Among spectators only two values were checked, water's binding among O on Ru and CO's barrier to burning among O on Rh (with 0.44 of a layer, against the measured 0.5), and the mean absolute error was 0.18 eV (20% of the mean size) in rev-vdW-DF2, 0.33 (37%) in r²SCAN+rVV10, 0.18 (21%) in optB88-vdW and 0.27 (30%) in RPBE. These are too few for a pass.", "A lower arrangement may exist. A fragment that is no step's reactant has seldom had such a start.", "Of 161 random states and tops on covered faces, a search twice as long from another seed found one lower by over 0.1 eV for 29 (18%), by 1.12 eV at most, and only a higher one for 25. It found one for 1 of the 2 that had none.", "In 14 random cases with no spin in the narrower cells, VASP's r²SCAN+rVV10 gave the saddles' heights over their two ends within 0.008 eV of this program's on average (1.0% of their mean size), and 0.04 eV at worst."], "search": "The learned potential PET-MAD relaxed 112 starts, and then 64 changes to the lowest. The starts brought the free molecule down onto the layer or into a hole in it, or took its poses from the clean face, so a lower form may lie behind a barrier. Some were set aside, as two spectators came within bonding distance (34 starts); one of the slab's atoms left its site (15 starts); it bonded to a spectator (5 starts). Another learned potential relaxed the lowest again. DFT relaxed 5 of the proposed structures.", "reaction": "SiH3CH3(g) → SiH3CH3*", "its_energy_eV": {"covered": {"rev-vdW-DF2": -0.58, "r²SCAN+rVV10": -0.65, "optB88-vdW": -0.77, "RPBE": 0.05, "range": "0.82 eV, 160% of their mean size (0.19 eV without RPBE)", "signs": "differ, but only by RPBE's"}, "clean": {"rev-vdW-DF2": -1.43, "r²SCAN+rVV10": -1.54, "optB88-vdW": -1.3, "RPBE": -0.75}}, "rise_from_the_clean_face_eV": {"rev-vdW-DF2": 0.84, "r²SCAN+rVV10": 0.89, "optB88-vdW": 0.52, "RPBE": 0.8, "range": "0.37 eV, 49% of their mean size (0.37 eV without RPBE)", "signs": "agree"}, "in_rev-vdW-DF2": {"bonded": "H to 1 Si", "bonded_on_the_clean_face": "Si to 2 Mo and 2 Si; H to 1 Mo (×2)", "bonds_to_the_slab_Å": {"H7–Si(s)": [1.68]}, "own_bonds_Å": {"C1–H2": 1.1, "C1–H3": 1.1, "C1–H4": 1.1, "C1–Si5": 1.85, "Si5–H6": 1.49, "Si5–H7": 1.6, "Si5–H8": 1.48}, "bader_charge_e": 0.1, "bader_charges_e": {"C1": -0.78, "H2": 0.1, "H3": 0.03, "H4": 0.04, "Si5": 2.65, "H6": -0.63, "H7": -0.71, "H8": -0.61}, "work_function_eV": {"the_layer_alone": 6.18, "with_it": 4.98}, "wavenumbers_cm-1": "34 55 87 105 144 193 441 513 601 708 834 844 865 932 1195 1251 1391 1403 1852 2181 2235 2949 3025 3053", "to_the_nearest_spectators_Å": ["H7–O(l) 2.48", "H7–O(l) 2.51", "H2–O(l) 2.70"], "structure_Å": "C1 0.00 0.00 3.28; H2 0.62 -0.30 2.42; H3 0.21 -0.67 4.12; H4 0.27 1.02 3.58; Si5 -1.80 -0.12 2.88; H6 -2.71 0.44 3.92; H7 -2.17 0.97 1.77; H8 -2.32 -1.38 2.30; Si(s) -1.53 1.10 0.22; O(l) -2.94 1.13 -0.59; O(l) -0.69 2.45 0.38; O(l) 2.23 0.88 0.60"}, "notes": ["SiH3CH3* is bound differently on the clean face (Si to 2 Mo and 2 Si; H to 1 Mo (×2)), so the two faces' values are of unlike states."], "doubts": ["Some of these results are doubtful; see the notes after them."], "notes_on_the_results": {"doubts": ["SiH3CH3*, with the layer, moves an atom of the slab by about 1.76 Å, so it doesn't simply lie on the face as that was cut.", "On PET-MAD 15 of 112 starts of SiH3CH3* broke up, so it may split where it reaches the slab, as most of those starts put it in a ready hole in the layer. Its state is only the lowest that stayed whole."]}, "run_times": ["a search for a fragment's layers with the learned potential PET-MAD (104 atoms): 3,660 s on 16 vCPUs (AMD EPYC).", "anneals by molecular dynamics, and relaxations with a learned potential, and not DFT (95 atoms): 125 s on one shared H100.", "relaxations with a learned potential, and not DFT, 2 runs (95 to 103 atoms): 2 to 3 s each on one shared H100.", "rev-vdW-DF2 relaxation of a slab in our DFT code, 10 runs (95 to 103 atoms): 105 to 1,031 s each on 16 vCPUs (AMD EPYC, Intel Xeon).", "rev-vdW-DF2 single point on a slab in our DFT code, with a search for lower electronic states, 6 runs (95 to 103 atoms): 31 to 1,166 s each on 16 vCPUs (AMD EPYC, Intel Xeon).", "a search for a fragment's poses with the learned potential PET-MAD (80 atoms): 609 s on 16 vCPUs (AMD EPYC).", "a search for a fragment's poses among spectators with the learned potential PET-MAD (103 atoms): 927 s on 16 vCPUs (AMD EPYC).", "r²SCAN+rVV10 single point on a slab in our DFT code, with a search for lower electronic states, 3 runs (95 to 103 atoms): 175 to 768 s each on 16 vCPUs (AMD EPYC, Intel Xeon).", "optB88-vdW single point on a slab in our DFT code, with a search for lower electronic states, 3 runs (95 to 103 atoms): 69 to 181 s each on 16 vCPUs (AMD EPYC, Intel Xeon).", "RPBE single point on a slab in our DFT code, with a search for lower electronic states, 3 runs (95 to 103 atoms): 54 to 83 s each on 16 vCPUs (AMD EPYC, Intel Xeon).", "rev-vdW-DF2 force constants of an adsorbate by finite differences in our DFT code, 2 runs (103 atoms): 769 to 812 s each on 16 vCPUs (Intel Xeon)."]}